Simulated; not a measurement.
{"formula": "LaPO4", "space_group": "P2_1/c", "property": "relaxed structure and ground state", "method": {"name": "r²SCAN+D4", "program": "dft", "in_general": "The crystal is relaxed with density functional theory in a plane-wave PAW code, using r²SCAN+D4, with spin. That is r²SCAN, a meta-GGA functional, with the D4 correction for dispersion forces. DFT starts from a learned potential's guess (PET-MAD or PET-OMat) where that lies near the starting structure, and from the starting structure too where the guess goes far. A few collinear magnetic orders are tried wherever a moment survives, and the relaxation keeps the starting symmetry unless such an order lowers it. All this is at 0 K, for perfectly ordered crystals, without zero-point energy, spin–orbit coupling or a Hubbard U. D4 adds an attraction between pairs of atoms, whose strength goes by their elements, their numbers of neighbours and their estimated charges, and a term for triples. For many elements the pairs' strength can change abruptly with the number of neighbours, which put steps of up to 40 meV per atom in the energies of their measured crystals as we scaled the cells. Such steps turned up with Be, Na, Mg, K, Ca, Cr, Mn, Fe, Co, Ni, Rb, Sr, Tc, Ru, Pd, In, Sn, Cs, Ba, Eu, Re, Os, Tl and Pb, though seldom with some of them. Smaller ones, of up to about 7 meV per atom, also turned up with some of the other elements, most often Mo and W."}, "structure": {"cell": {"a": 6.495, "b": 7.073, "c": 8.279, "beta": 126.55}, "sites": [["La", "4e", 0.1802, 0.1602, 0.2817], ["P", "4e", 0.3087, 0.6642, 0.1955], ["O", "4e", 0.1175, 0.6685, 0.6196], ["O", "4e", 0.1971, 0.5078, 0.2513], ["O", "4e", 0.3287, 0.6083, 0.0255], ["O", "4e", 0.4167, 0.2154, 0.1284]], "relaxed_in": "r²SCAN+D4", "starting_structure": "a measured one from the Crystallography Open Database", "before_relaxation": {"space_group": "P2_1/c", "cell": {"a": 6.503, "b": 7.071, "c": 8.28, "beta": 126.59}, "sites": [["La", "4e", 0.1809, 0.1603, 0.2815], ["P", "4e", 0.3074, 0.6639, 0.1953], ["O", "4e", 0.1165, 0.6685, 0.6201], ["O", "4e", 0.1974, 0.5077, 0.2497], ["O", "4e", 0.327, 0.6071, 0.0252], ["O", "4e", 0.4176, 0.2168, 0.1277]]}}, "values": {"volume_Å3_per_atom": 12.73, "density_g_per_cm3": 5.08, "formation_energy_eV_per_atom": -3.349, "band_gap_eV": 5.44, "least_direct_gap_eV": 5.46, "magnetic_order": "none"}, "measured": ["Measured at an unlisted temperature: a = 6.503 Å, b = 7.071 Å, c = 8.280 Å and β = 126.59° (Ni et al., American Mineralogist 80, 21, 1995; COD 9001647). The relaxed volume is 0.1% smaller. In the measured cell, the relaxed fractional coordinates put every atom within 0.02 Å of its measured place."], "notes_on_the_results": {"notes": ["Relaxed LaPO₄: space group P2_1/c, 24 atoms in the primitive cell, 12.73 Å³ per atom, 5.08 g/cm³", "Neighbours: La has 9 O at 2.47 to 2.79 Å [1 more O at 3.17 Å]. P has 4 O (1 at 1.53, 2 at 1.54 and 1 at 1.55 Å). O1 has 1 P at 1.55 Å and 3 La (1 at 2.59, 1 at 2.67 and 1 at 2.79 Å). O2 has 1 P at 1.54 Å and 2 La at 2.48 and 2.54 Å. O3 has 1 P at 1.54 Å and 2 La at 2.51 and 2.61 Å. O4 has 1 P at 1.53 Å and 2 La at 2.47 and 2.54 Å.", "Formation energy: −3.349 eV per atom, from double hcp La (space group P6_3/mmc), black P (space group Cmce; measured enthalpies start from red P or else from white P, which lies higher) and O₂ molecules.", "Magnetism: no moments survive from a start with parallel spins.", "Band gap (r²SCAN+D4): 5.44 eV, indirect, from the zone-boundary point k = (0.5, 0, 0) to a point near k = (0.32, 0, −0.37). The least direct gap is 5.46 eV, at the zone-boundary point k = (0.5, 0, 0). Here k is in the reciprocal axes of the conventional cell."]}, "run_times": {"this_calculation": ["r²SCAN+D4 single point, 2 runs (24 atoms): 9 s (126 k-points) and 11 s (36 k-points, spin-polarised) on 16 vCPUs (Intel Xeon).", "r²SCAN+D4 relaxation (24 atoms, 36 k-points, 7 steps): 25 s on 16 vCPUs (Intel Xeon).", "r²SCAN+D4 single point with band energies, 2 runs (24 atoms, 36 k-points): 17 s (bands at 90 k-points) and 18 s (bands at 32 k-points) on 16 vCPUs (Intel Xeon).", "Together these used 21 vCPU-minutes."]}}